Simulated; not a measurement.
{"formula": "ZnS2O7", "space_group": "P-1", "property": "Seebeck coefficient against doping and temperature", "of": {"carriers": "holes"}, "method": {"name": "Boltzmann equation at a constant relaxation time, on HSE06's bands with spin–orbit coupling, as our own script fitted them to its levels and r²SCAN's", "program": "The DFT code and BoltzTraP2 26.3.1", "known_error": "In our only tests with gaps over 1 eV in r²SCAN, on three oxides and TiCoSb, whose gaps reach 2.2 eV, it fell short of all 14 measured coefficients, typically by a third. Our checks add no k-points between the lines that a note describes, so a value can occasionally be off by several times what they show, above all where many bands cross near an edge, as in a supercell."}, "notes": ["Each mass is that of one parabolic band with as many holes and the same conductivity or Seebeck coefficient.", "The values without an axis are for grains of all orientations side by side. In so low a symmetry the axes are the conductivity's principal ones, which are found anew at each doping and temperature.", "While one sign of carrier conducts, the coefficient depends on how the relaxation time changes with energy, and not on its length. The second set of values has scattering in proportion to the density of states, which in doped crystals missed measurements by more, nearly always falling short, and sometimes had the wrong sign.", "Doping only moves the Fermi level in the static crystal's bands, which is crude at 10²¹ per cm³. Phonon drag and polarons are left out, and whether the crystal can be so doped or so heated isn't calculated.", "The remaining notes are on the crystal's structure and ground state.", "The gap in r²SCAN is typically 20 to 30% too narrow, by our tests."], "caution": "Some of these results are doubtful; see the notes after them.", "structure": {"cell": {"a": 4.872, "b": 7.019, "c": 8.162, "alpha": 93.37, "beta": 94.23, "gamma": 107.41}, "sites": [["Zn", "1a", 0, 0, 0], ["Zn", "1h", 0.5, 0.5, 0.5], ["S", "2i", 0.0259, 0.6528, 0.2732], ["S", "2i", 0.3626, 0.7445, 0.8147], ["O", "2i", 0.0977, 0.8241, 0.1778], ["O", "2i", 0.1425, 0.8444, 0.8191], ["O", "2i", 0.1228, 0.3228, 0.5833], ["O", "2i", 0.2654, 0.5736, 0.3048], ["O", "2i", 0.2092, 0.5135, 0.8567], ["O", "2i", 0.4131, 0.1934, 0.0498], ["O", "2i", 0.4609, 0.7342, 0.6521]], "relaxed_in": "r²SCAN", "starting_structure": "a guess, made by putting other elements into another crystal's structure, and relaxing or resizing it with learned potentials"}, "values": {"net_doping_per_cm3": [1e+18, 1e+19, 1e+20, 1e+21], "seebeck_coefficient_microvolt_per_K": {"300 K": [725, 526, 330, 143], "600 K": [783, 585, 386, 188], "900 K": [822, 624, 426, 229]}, "seebeck_coefficient_with_scattering_by_density_of_states_microvolt_per_K": {"300 K": [660, 462, 266, 95], "600 K": [750, 552, 354, 164], "900 K": [800, 602, 404, 210]}, "seebeck_coefficient_by_axis_microvolt_per_K": {"best conducting": {"300 K": [732, 534, 339, 159], "600 K": [794, 596, 397, 198], "900 K": [831, 632, 434, 236]}, "second": {"300 K": [714, 516, 316, 108], "600 K": [754, 556, 357, 157], "900 K": [794, 596, 397, 200]}, "third": {"300 K": [717, 519, 324, 152], "600 K": [794, 596, 398, 202], "900 K": [837, 638, 440, 244]}}, "conductivity_over_relaxation_time_1e18_per_ohm_m_s": {"300 K": [0.0043, 0.043, 0.43, 3.7], "600 K": [0.0028, 0.028, 0.27, 2.5], "900 K": [0.0021, 0.021, 0.2, 1.9]}, "conductivity_over_relaxation_time_by_axis_1e18_per_ohm_m_s": {"best conducting": {"300 K": [0.0076, 0.075, 0.75, 6.8], "600 K": [0.0053, 0.053, 0.53, 4.9], "900 K": [0.0041, 0.041, 0.41, 3.8]}, "second": {"300 K": [0.0043, 0.043, 0.42, 3.3], "600 K": [0.0023, 0.023, 0.22, 1.9], "900 K": [0.0015, 0.015, 0.15, 1.3]}, "third": {"300 K": [0.0011, 0.011, 0.11, 0.89], "600 K": [0.00075, 0.0074, 0.074, 0.67], "900 K": [0.00059, 0.0059, 0.058, 0.55]}}, "fermi_level_below_the_valence_band_top_eV": {"300 K": [-0.16, -0.1, -0.04, 0.04], "600 K": [-0.38, -0.26, -0.14, -0.01], "900 K": [-0.61, -0.43, -0.25, -0.06]}, "conductivity_mass_in_electron_masses": {"300 K": [6.5, 6.5, 6.6, 7.7], "600 K": [10, 10, 10, 11], "900 K": [14, 14, 14, 15]}, "seebeck_mass_in_electron_masses": {"300 K": [6.0, 6.0, 6.0, 5.7], "600 K": [4.7, 4.7, 4.7, 4.3], "900 K": [4.3, 4.3, 4.2, 4.1]}, "highest_power_factor_over_relaxation_time_1e10_W_per_m_K2_s": {"300 K": 7.9, "600 K": 8.7, "900 K": 9.9}, "doping_at_that_power_factor_per_cm3": {"300 K": 7e+20, "600 K": 9e+20, "900 K": 1e+21}, "seebeck_coefficient_at_that_power_factor_microvolt_per_K": {"300 K": 176, "600 K": 194, "900 K": 229}, "gap_of_these_bands_eV": 7.0}, "ground_state": {"method": "r²SCAN", "program": "dft", "energy_above_hull_meV_per_atom": 0, "magnetic_order": "none"}, "notes_on_the_results": {"notes": ["The holes are so heavy that they may hop rather than move in bands, which the calculation assumes.", "The bands are r²SCAN's, corrected by a fit to HSE06's own levels at 40 k-points. Near the edges the fit misses a point that is left out of it by about 3 meV, on average.", "The bands have a gap of 7.00 eV, against a gap of 5.64 eV in r²SCAN with spin–orbit coupling.", "Within 0.3 eV of their top, the valence bands have maxima at Γ (one valley), at the zone-boundary point k = (0.5, −0.5, 0) (one valley, 0.06 eV lower), at a point near k = (0.37, 0, −0.1) (2 valleys, 0.18 eV lower), at the zone-boundary point k = (0.5, 0, 0) (one valley, 0.27 eV lower) and further off at other points. Here k is in the reciprocal axes of the conventional cell. Valleys with a barrier of under 15 meV between them count as one. Where two bands cross, the interpolation can make the crossing look like a valley.", "The sums count the calculated bands' states within 1.2 eV of the band edges, with BoltzTraP2's limit on the Fermi function's argument (fd._FD_XMAX) set to 60. For the second set, our script finds the mean squared velocity at each energy in bins of 0.005 meV, on up to eight randomly shifted k-meshes.", "BoltzTraP2 interpolated the bands from 955 k-points that symmetry leaves distinct, and misses further points near the edges by about 1 meV. The crystal's lattice planes lie up to 8.1 Å apart, so each k-point near a band edge was put on a line of 16 across the zone, at right angles to those planes. As a check, the sums were repeated with lines of half as many, and with a Fourier series that is smoother from one line to the next, each time with other random shifts. That changes the given tables of Seebeck coefficients and conductivities by 2% or less, with a coefficient's size taken as at least 86 μV/K and at most 500.", "The highest power factor is sought among the dopings of 10¹⁷ to 10²¹ per cm³ that give the coefficient the carriers' own sign, and leave the Fermi level within 0.5 eV of the gap. At 900 K it is still rising at one of those limits."]}, "run_times": {"this_property": ["r²SCAN+SOC single point with band energies, 6 runs (20 atoms, 40 k-points): from 18 s (bands at 10 k-points) to 53 s (bands at 84 k-points) on 16 vCPUs (AMD EPYC), summing to 3.2 min.", "Gaussian-process model of a hybrid's correction to the bands, 3 runs: 2 to 3 s each on 4 vCPUs (Intel Xeon), summing to 8 s.", "HSE06+SOC single point with band energies, 2 runs (20 atoms, 18 k-points, light settings): 74 s (bands at 12 k-points) and 2.1 min (bands at 18 k-points) on 16 vCPUs (AMD EPYC).", "r²SCAN+SOC single point with band energies, 7 runs (20 atoms, 40 k-points): from 49 s (bands at 103 k-points) to 2.5 min (bands at 104 k-points) on 16 vCPUs (Intel Xeon), summing to 8.2 min.", "BoltzTraP2, band interpolation and Boltzmann transport, 3 runs (20 atoms, 12 bands): from 28 s (595 irreducible k-points) to 41 s (955 irreducible k-points) on 4 vCPUs (AMD EPYC), summing to 99 s.", "BoltzTraP2, band interpolation and search for valleys (20 atoms, 12 bands, 239 irreducible k-points): 6 s on 4 vCPUs (AMD EPYC).", "Together these used 4.1 vCPU-hours."]}}